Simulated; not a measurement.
{"step": "CH3OH* → CH3* + OH*", "covered_by": "PhEt*, 2 in the cell, or 1.3 a nm²", "abbreviations": {"PhEt": "ethylbenzene, C8H10"}, "face": "Ru(0001)", "about": "Part of a network of reactions for the thermal atomic layer deposition of Ru on itself. The slab was cut from the crystal at rev-vdW-DF2's lattice (a = 2.711, c = 4.276 Å), and is 6.4 Å thick, with its lowest 50% of atoms held. In rev-vdW-DF2's tests of this slab with Cl, CO and an adatom, a finer k-mesh than the energies' moved an energy of adsorption by up to 0.01 eV (0.5%), a wider cell (where the site was the same) by 0.01 eV (0.6%), and more held layers by 0.07 eV (3.3%), where the percentages are of those energies' mean size.", "method": "Plane-wave PAW DFT in our DFT code. rev-vdW-DF2 made the structures and vibrations, from starts that learned potentials proposed, and r²SCAN+rVV10, optB88-vdW and RPBE are single points on those structures. optB88-vdW is close kin to rev-vdW-DF2, so their agreement shows little. RPBE has no dispersion, so it binds large fragments too weakly, to the slab and to each other. A star marks what is adsorbed. Energies are electronic, with no zero-point energy unless they say so. PET-MAD ran with D3 dispersion. The slab is Ru100, with its lowest 50 atoms held, in a cell of 1.59 nm² by 25 Å, with a dipole correction. Its k-mesh is 2×2 shifted for structures and 3×3 shifted for energies, which are extrapolated from a Gaussian smearing of 0.2 eV. Each energy had a search for lower electronic states. rev-vdW-DF2's also tested for a magnet, and the other methods have spin only where it found one. In a bond or a structure the slab's atoms are marked (s) and the layer's (l), and z is from the slab's highest atom under the layer alone. Atoms count as bonded within 1.22 times the sum of their covalent radii plus 0.1 Å, and hollows of different stacking aren't told apart. Wavenumbers are with the slab held still, so by the reduced mass the stretch of a bond to one of its atoms is too low, by up to about half where that atom is much the lighter. The layer is held still too, so the stretch of a heavy atom's bond to one of its light atoms can be several times too low. The layer's copies are spectators, and whatever the equation names is added to them. Every structure has that same count, which stay whole on the slab but are arranged anew, and its energy is taken against the layer alone, as its own search arranged it, which needn't be the lowest way. What is added can squeeze the spectators into the rest of a small cell, which can cost more than on a wide face at this coverage. Only a metal atom that is added, bare or in a complex, may bond to spectators, and not if one of its ligands is their like. Any other bond to one counts as another species, and so as another step. Whether such a layer would form, or last at a process's temperature, isn't tested here. Each reactant and product is at its lowest found, in a cell of its own with the whole layer.", "the_layer_alone_in_rev-vdW-DF2": {"copies_by_their_bonds": {"C to 1 Ru (×5)": 2}}, "search": "The learned potential PET-MAD began 18 scans and 40 guesses with the bonds half made, tried tops in 112 further arrangements of the spectators, and refined the lowest. DFT tried 3 of its lowest paths, and a lower one may exist. Moves between sites, of the spectators too, are taken to be faster than the step.", "known_errors": ["Against 15 barriers of small molecules on Ru, Rh, Ir and NiAl, derived from measurements (three are those of functionals that match molecular beams, one of them RPBE), the mean absolute error was 0.41 eV (46% of the mean size) in rev-vdW-DF2, 0.50 (55%) in r²SCAN+rVV10, 0.35 (39%) in optB88-vdW and 0.16 (18%) in RPBE. On average rev-vdW-DF2 put the 7 from the gas 0.56 eV (77%) too low, the 5 splittings on the surface 0.29 eV (31%) too low and the 3 recombinations 0.28 eV (22%) too high. In rev-vdW-DF2, 29 differences between them of over 0.2 eV (0.87 on average) were 58% off, and 86% had the right sign. So rev-vdW-DF2 missed our pass mark (0.2 eV and 25%, with differences under 50% off and 85% right in sign). RPBE met it. Trends between faces are barely tested. No measured case had a halogen, a precursor or a large ligand, or was on Mo or a silicide.", "That check is of clean faces. Among spectators only two values were checked, water's binding among O on Ru and CO's barrier to burning among O on Rh (with 0.44 of a layer, against the measured 0.5), and the mean absolute error was 0.18 eV (20% of the mean size) in rev-vdW-DF2, 0.33 (37%) in r²SCAN+rVV10, 0.18 (21%) in optB88-vdW and 0.27 (30%) in RPBE. These are too few for a pass.", "A lower arrangement may exist. A fragment that is no step's reactant has seldom had such a start.", "Of 161 random states and tops on covered faces, a search twice as long from another seed found one lower by over 0.1 eV for 29 (18%), by 1.12 eV at most, and only a higher one for 25. It found one for 1 of the 2 that had none.", "In 14 random cases with no spin in the narrower cells, VASP's r²SCAN+rVV10 gave the saddles' heights over their two ends within 0.008 eV of this program's on average (1.0% of their mean size), and 0.04 eV at worst."], "outcome": "On the lowest proposed path DFT couldn't converge this step's saddle, so the barrier is only an estimate, which may be too high or too low. The top is no stationary point: DFT relaxed it with its reacting coordinates held where PET-MAD's path was highest, and with springs on any other bond within the adsorbate that was about to part. Its distances from the slab were held too, as a first relaxation slid away from that point or was otherwise unsound. ", "top_above_the_reactants_eV": {"clean": {"rev-vdW-DF2": 1.68, "r²SCAN+rVV10": 1.83, "optB88-vdW": 1.67, "RPBE": 1.82}}, "top_above_the_free_molecule_eV": {"clean": {"rev-vdW-DF2": 0.92, "r²SCAN+rVV10": 0.91, "optB88-vdW": 0.88, "RPBE": 1.7}}, "top_above_the_products_eV": {"clean": {"rev-vdW-DF2": 2.64, "r²SCAN+rVV10": 2.95, "optB88-vdW": 2.5, "RPBE": 2.38}}, "reaction_energy_eV": {"covered": {"rev-vdW-DF2": -0.83, "r²SCAN+rVV10": -0.96, "optB88-vdW": -0.75, "RPBE": -0.47, "range": "0.49 eV, 65% of their mean size (0.21 eV without RPBE)", "signs": "agree"}, "clean": {"rev-vdW-DF2": -0.96, "r²SCAN+rVV10": -1.12, "optB88-vdW": -0.83, "RPBE": -0.56}}, "in_rev-vdW-DF2": {"apart": {"CH3OH*": "O to 1 Ru", "CH3*": "C to 3 Ru", "OH*": "O to 2 Ru"}, "at_the_top": {"bonds_to_the_slab_Å": {"O5–Ru(s)": [2.25]}, "own_bonds_Å": {"C1–H2": 1.09, "C1–H3": 1.1, "C1–H4": 1.12, "C1–O5": 1.6, "O5–H6": 0.99}, "bader_charge_e": -0.07, "bader_charges_e": {"C1": 0.2, "H2": 0.08, "H3": 0.06, "H4": 0.04, "O5": -0.97, "H6": 0.53}, "work_function_eV": {"the_layer_alone": 3.92, "with_it": 3.65}, "wavenumbers_cm-1": "74 93 182 210 226 304 483 519 943 1011 1183 1267 1347 1484 2646 2982 3068 3281", "to_the_nearest_spectators_Å": ["O5–H(l) 2.21", "H4–H(l) 2.56"]}}, "notes": ["Some of the clean face's values are from a cell of another width."], "run_times": ["a search for a fragment's layers with the learned potential PET-MAD (208 atoms): 3,954 s on 16 vCPUs (AMD EPYC).", "anneals by molecular dynamics, and relaxations with a learned potential, and not DFT (136 atoms): 114 s on one shared H100.", "relaxations with a learned potential, and not DFT (136 atoms): 2 s on one shared H100.", "rev-vdW-DF2 relaxation of a slab in our DFT code, 4 runs (136 atoms): 252 to 344 s each on 16 vCPUs (AMD EPYC).", "rev-vdW-DF2 single point on a slab in our DFT code, with a search for lower electronic states, 3 runs (136 to 142 atoms): 80 to 978 s each on 16 vCPUs (AMD EPYC).", "a search for a fragment's poses with the learned potential PET-MAD (106 atoms): 218 s on 16 vCPUs (AMD EPYC).", "a search for a step's saddles with the learned potential PET-MAD, 2 runs (106 to 142 atoms): 5,053 to 7,180 s each on 16 vCPUs (Intel Xeon).", "a search for a fragment's poses among spectators with the learned potential PET-MAD (142 atoms): 692 s on 16 vCPUs (Intel Xeon).", "rev-vdW-DF2 search for a saddle and its ends in our DFT code, with the learned potential PET-MAD choosing the steps, 2 runs (142 atoms): 8,705 to 19,467 s each on 16 vCPUs (AMD EPYC, Intel Xeon).", "r²SCAN+rVV10 single point on a slab in our DFT code, with a search for lower electronic states, 2 runs (136 to 142 atoms): 437 to 706 s each on 16 vCPUs (AMD EPYC, Intel Xeon).", "optB88-vdW single point on a slab in our DFT code, with a search for lower electronic states, 2 runs (136 to 142 atoms): 120 s each on 16 vCPUs (AMD EPYC).", "RPBE single point on a slab in our DFT code, with a search for lower electronic states, 2 runs (136 to 142 atoms): 109 to 152 s each on 16 vCPUs (AMD EPYC, Intel Xeon).", "rev-vdW-DF2 relaxation of a held top in our DFT code, with the learned potential PET-MAD choosing the steps, 2 runs (142 atoms): 279 to 1,131 s each on 16 vCPUs (AMD EPYC, Intel Xeon).", "rev-vdW-DF2 force constants of an adsorbate by finite differences in our DFT code (142 atoms): 1,335 s on 16 vCPUs (AMD EPYC)."]}